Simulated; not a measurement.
{"material": "amorphous Mg₀.₈Ga₀.₂O₁.₁ on Si", "family": "amorphous insulators on silicon, germanium and other cubic channels", "design": {"channel": "Si", "host": "Mg", "guest": "Ga", "share": 0.2, "nitrogen": 0}, "what": "one cell of amorphous Mg₀.₈Ga₀.₂O₁.₁", "formula": "Ga12Mg48O66", "method": "Quenched from the melt with the learned potential PET-MAD, which also gave the vibrations, and relaxed with its cell in r²SCAN (our DFT code). The gap with vibrations is from one snapshot, so its difference from the gap at rest is noisy. A gap is at Γ. It passes over one filled level for every 20 anions, and up to as many empty ones that are spread over fewer than ten atoms. The optical permittivity is from r²SCAN in VASP.", "check_against_measurements": {"summary": "This method failed its check, against internal photoemission from one group on 12 channels and photoemission from seven groups on silicon. Between channels, a change in the insulator's conduction edge over the channel's valence edge was 0.68 eV off (root mean square), where 0.5 was allowed and predicting no change gives 0.70. A change of insulator was 0.69 eV off for electrons, against 0.64, and 0.87 for holes, against 0.92. Without silica, both were about twice as far off as predicting no change. Against internal photoemission, the conduction edges of insulators other than silica lay 0.5 eV too low on silicon, on average, and 0.5 eV too high on germanium. Barriers for holes were 0.7 eV too high on average, and Al₂O₃'s and HfO₂'s on silicon 0.9 to 2.3 eV too high. Nine of the alloy channels weren't compared, SiGe among them. The channel's gap, which the barrier for electrons subtracts, is unchecked, as are the density, the permittivity and the bonds.", "properties": {}}, "caveats": ["By our own rule, a cell is partly crystallised if its cations' strongest Bragg peak is over half a perfect crystal's. Glassy ones have 0.15 to 0.4 of it, and some lie between.", "The hybrid's gaps of these glasses can miss those of real films by about 2 eV either way. Silica's is 9.9 eV against a measured 8.9 (Afanas'ev and Stesmans, 2000)."], "quench_ps": 13.8, "partly_crystallised": false, "density_g_cm3": 3.408, "optical_permittivity_zz": 2.995, "gap_ev": {"r2scan": 3.032, "hse06": 4.053, "dielectric_dependent_pbe0": 5.588, "dielectric_dependent_pbe0_with_vibrations": 5.386}, "cations": {"Ga": {"anions_around": 4.25, "median_bond_angstrom": 1.876}, "Mg": {"anions_around": 4.562, "median_bond_angstrom": 2.02}}, "largest_force_left_ev_angstrom": 0.014, "structure_from_learned_potential": {"lattice_angstrom": [[11.442, 0.0, 0.0], [0.0, 11.442, 0.0], [0.0, 0.0, 11.442]], "sites_fractional": [["Mg", 0.8988, 0.1834, 0.9348], ["O", 0.5991, 0.7427, 0.9894], ["O", 0.9844, 0.8871, 0.47], ["O", 0.0899, 0.59, 0.5062], ["O", 0.3254, 0.2227, 0.6932], ["O", 0.5717, 0.3587, 0.7501], ["O", 0.3924, 0.6064, 0.5154], ["Mg", 0.4677, 0.1687, 0.2169], ["O", 0.0022, 0.1091, 0.5319], ["Mg", 0.0172, 0.8915, 0.0944], ["O", 0.7718, 0.9333, 0.8934], ["O", 0.409, 0.013, 0.1871], ["O", 0.9067, 0.9415, 0.2236], ["O", 0.7909, 0.1733, 0.5961], ["Mg", 0.0984, 0.424, 0.5581], ["O", 0.1837, 0.0168, 0.825], ["Mg", 0.0355, 0.3532, 0.1061], ["Mg", 0.8021, 0.3936, 0.3677], ["Mg", 0.4784, 0.4255, 0.8832], ["Mg", 0.2084, 0.8519, 0.7581], ["O", 0.7433, 0.9422, 0.6392], ["Mg", 0.5163, 0.6985, 0.6066], ["Mg", 0.2187, 0.3346, 0.7602], ["Ga", 0.2381, 0.6204, 0.5664], ["Mg", 0.2854, 0.3426, 0.3052], ["Mg", 0.7471, 0.0091, 0.2334], ["Mg", 0.1888, 0.7834, 0.2736], ["Mg", 0.4162, 0.5948, 0.3394], ["O", 0.8192, 0.4067, 0.7401], ["Ga", 0.6801, 0.0533, 0.9598], ["Ga", 0.9315, 0.2493, 0.6026], ["Mg", 0.7605, 0.4961, 0.0627], ["Mg", 0.8555, 0.0053, 0.5268], ["O", 0.6764, 0.3395, 0.4756], ["Mg", 0.9779, 0.3874, 0.824], ["Mg", 0.1217, 0.1272, 0.9365], ["Ga", 0.4738, 0.6791, 0.0667], ["O", 0.3471, 0.1894, 0.3443], ["O", 0.108, 0.0942, 0.3147], ["O", 0.5026, 0.8445, 0.5035], ["Mg", 0.3294, 0.8868, 0.5332], ["O", 0.4435, 0.4273, 0.3037], ["Ga", 0.1127, 0.9988, 0.451], ["O", 0.9425, 0.0994, 0.7881], ["Mg", 0.4882, 0.8598, 0.8665], ["O", 0.7736, 0.6662, 0.8398], ["Ga", 0.3076, 0.2949, 0.0367], ["O", 0.3936, 0.8261, 0.0229], ["O", 0.9302, 0.2467, 0.2208], ["O", 0.2558, 0.1446, 0.0336], ["Mg", 0.5407, 0.4353, 0.1545], ["Mg", 0.2981, 0.2199, 0.5129], ["O", 0.7108, 0.3965, 0.2071], ["Ga", 0.7841, 0.2689, 0.1427], ["Ga", 0.6668, 0.1576, 0.4787], ["O", 0.2158, 0.7211, 0.859], ["O", 0.5335, 0.0006, 0.9612], ["O", 0.4583, 0.2959, 0.0938], ["Mg", 0.8677, 0.575, 0.739], ["Mg", 0.7075, 0.3472, 0.8649], ["O", 0.9415, 0.3497, 0.4726], ["Mg", 0.0036, 0.5613, 0.3622], ["Mg", 0.3113, 0.0631, 0.7273], ["Mg", 0.2938, 0.5698, 0.8447], ["O", 0.221, 0.0366, 0.573], ["O", 0.8358, 0.5554, 0.386], ["O", 0.1801, 0.3304, 0.4399], ["Mg", 0.7765, 0.077, 0.7391], ["Mg", 0.0698, 0.0413, 0.6896], ["Ga", 0.7707, 0.6452, 0.4966], ["Mg", 0.2423, 0.7464, 0.0235], ["O", 0.7597, 0.7719, 0.3847], ["O", 0.3514, 0.587, 0.0242], ["O", 0.6392, 0.878, 0.221], ["Mg", 0.6901, 0.7111, 0.2251], ["Mg", 0.9922, 0.0913, 0.191], ["O", 0.3938, 0.919, 0.7228], ["O", 0.5905, 0.197, 0.3323], ["Ga", 0.527, 0.3313, 0.4021], ["O", 0.1822, 0.8789, 0.125], ["Mg", 0.9485, 0.9398, 0.8704], ["O", 0.9969, 0.4889, 0.2049], ["O", 0.0267, 0.8684, 0.7296], ["Mg", 0.6255, 0.8903, 0.3966], ["Mg", 0.6061, 0.6372, 0.8455], ["O", 0.5564, 0.1045, 0.5876], ["O", 0.7334, 0.1194, 0.1064], ["Mg", 0.0425, 0.2408, 0.3837], ["O", 0.1083, 0.634, 0.0529], ["Mg", 0.7597, 0.8002, 0.7273], ["O", 0.5395, 0.6239, 0.2067], ["O", 0.5855, 0.7848, 0.7405], ["Mg", 0.5613, 0.9372, 0.6411], ["O", 0.8653, 0.6968, 0.6151], ["O", 0.2694, 0.6363, 0.2682], ["Mg", 0.4201, 0.4753, 0.6328], ["Mg", 0.3072, 0.9842, 0.0524], ["O", 0.4566, 0.5699, 0.778], ["O", 0.3089, 0.3855, 0.898], ["O", 0.2102, 0.3687, 0.1494], ["O", 0.7274, 0.1762, 0.8694], ["O", 0.9542, 0.7982, 0.9747], ["O", 0.8337, 0.3459, 0.0041], ["O", 0.4381, 0.3368, 0.5339], ["Mg", 0.4927, 0.2379, 0.6653], ["Mg", 0.6856, 0.4167, 0.6289], ["O", 0.8122, 0.6528, 0.1135], ["Mg", 0.7809, 0.7681, 0.9748], ["Ga", 0.9081, 0.8297, 0.3397], ["O", 0.9921, 0.0515, 0.0233], ["Ga", 0.9726, 0.6336, 0.1374], ["O", 0.6159, 0.4748, 0.9731], ["O", 0.0493, 0.2843, 0.9424], ["O", 0.6454, 0.582, 0.5765], ["Mg", 0.5197, 0.9135, 0.1095], ["O", 0.2124, 0.7733, 0.6016], ["O", 0.7373, 0.027, 0.4029], ["Mg", 0.0515, 0.6846, 0.8914], ["O", 0.2349, 0.9046, 0.3837], ["Mg", 0.2773, 0.0441, 0.2885], ["Mg", 0.0272, 0.7612, 0.5944], ["O", 0.0576, 0.313, 0.6863], ["O", 0.0156, 0.5472, 0.8095], ["Mg", 0.2247, 0.5387, 0.1375], ["O", 0.2457, 0.4896, 0.6718], ["O", 0.0135, 0.7246, 0.2742]]}, "structure_after_r2scan": {"lattice_angstrom": [[11.379, -0.059, -0.252], [-0.059, 11.656, 0.182], [-0.252, 0.182, 11.247]], "sites_fractional": [["Mg", 0.8945, 0.1892, 0.9307], ["O", 0.5955, 0.74, 0.9838], ["O", 0.986, 0.8843, 0.4749], ["O", 0.0998, 0.5757, 0.4712], ["O", 0.3264, 0.2104, 0.6872], ["O", 0.5646, 0.3668, 0.7572], ["O", 0.393, 0.6057, 0.5077], ["Mg", 0.464, 0.1744, 0.2149], ["O", 0.007, 0.1022, 0.535], ["Mg", 0.0156, 0.8966, 0.108], ["O", 0.7699, 0.9412, 0.9067], ["O", 0.4051, 0.0238, 0.1748], ["O", 0.9018, 0.9454, 0.2288], ["O", 0.796, 0.1661, 0.5924], ["Mg", 0.0944, 0.4183, 0.54], ["O", 0.2034, 0.0133, 0.8509], ["Mg", 0.0193, 0.3615, 0.0977], ["Mg", 0.7961, 0.3932, 0.3789], ["Mg", 0.4736, 0.4346, 0.8995], ["Mg", 0.2244, 0.8475, 0.7574], ["O", 0.7515, 0.9374, 0.6432], ["Mg", 0.5147, 0.6935, 0.6119], ["Mg", 0.2273, 0.3293, 0.7441], ["Ga", 0.2374, 0.6121, 0.5534], ["Mg", 0.2817, 0.3402, 0.2986], ["Mg", 0.7418, 0.0057, 0.236], ["Mg", 0.1961, 0.7876, 0.2746], ["Mg", 0.4204, 0.5969, 0.3327], ["O", 0.8195, 0.4145, 0.752], ["Ga", 0.6748, 0.0581, 0.9608], ["Ga", 0.9402, 0.2361, 0.5995], ["Mg", 0.7783, 0.4962, 0.0879], ["Mg", 0.8563, 0.0027, 0.526], ["O", 0.6747, 0.3469, 0.4879], ["Mg", 0.9906, 0.3955, 0.8141], ["Mg", 0.1126, 0.1316, 0.9349], ["Ga", 0.4742, 0.6798, 0.0701], ["O", 0.3417, 0.1872, 0.3383], ["O", 0.1049, 0.0894, 0.3175], ["O", 0.5017, 0.8425, 0.5055], ["Mg", 0.3297, 0.8764, 0.5385], ["O", 0.4383, 0.4304, 0.3008], ["Ga", 0.1156, 0.9926, 0.4544], ["O", 0.9493, 0.0948, 0.7897], ["Mg", 0.4937, 0.8481, 0.8694], ["O", 0.7814, 0.6706, 0.8445], ["Ga", 0.2949, 0.3022, 0.0354], ["O", 0.3953, 0.8208, 0.0303], ["O", 0.9309, 0.2444, 0.2226], ["O", 0.2399, 0.1558, 0.0491], ["Mg", 0.5379, 0.4443, 0.1498], ["Mg", 0.3068, 0.2251, 0.5056], ["O", 0.7071, 0.3892, 0.217], ["Ga", 0.7772, 0.2664, 0.1506], ["Ga", 0.662, 0.1522, 0.4845], ["O", 0.2298, 0.7217, 0.8672], ["O", 0.5283, 0.9992, 0.9505], ["O", 0.452, 0.3046, 0.0893], ["Mg", 0.869, 0.5772, 0.7477], ["Mg", 0.7068, 0.3536, 0.8765], ["O", 0.9415, 0.3384, 0.4671], ["Mg", 0.9923, 0.5661, 0.3347], ["Mg", 0.3189, 0.0541, 0.7332], ["Mg", 0.2905, 0.5699, 0.8362], ["O", 0.2103, 0.0012, 0.5962], ["O", 0.8343, 0.5526, 0.3873], ["O", 0.1796, 0.3228, 0.434], ["Mg", 0.7734, 0.0741, 0.7391], ["Mg", 0.0733, 0.0264, 0.6999], ["Ga", 0.7743, 0.6416, 0.4953], ["Mg", 0.2388, 0.7589, 0.0362], ["O", 0.7632, 0.7715, 0.3862], ["O", 0.3826, 0.5578, 0.0201], ["O", 0.6333, 0.8776, 0.2205], ["Mg", 0.6892, 0.7164, 0.2249], ["Mg", 0.9869, 0.0939, 0.1898], ["O", 0.3951, 0.9087, 0.7227], ["O", 0.5842, 0.2036, 0.3422], ["Ga", 0.5294, 0.3391, 0.4045], ["O", 0.1837, 0.8916, 0.1269], ["Mg", 0.9428, 0.9397, 0.8815], ["O", 0.9591, 0.5015, 0.1717], ["O", 0.0349, 0.8576, 0.7519], ["Mg", 0.6231, 0.8835, 0.3977], ["Mg", 0.6121, 0.6301, 0.8531], ["O", 0.5629, 0.1029, 0.606], ["O", 0.7179, 0.1222, 0.113], ["Mg", 0.0402, 0.234, 0.3789], ["O", 0.1149, 0.6374, 0.0487], ["Mg", 0.7604, 0.7883, 0.7166], ["O", 0.5467, 0.6234, 0.2128], ["O", 0.5903, 0.7819, 0.7408], ["Mg", 0.5639, 0.9318, 0.6447], ["O", 0.8725, 0.6944, 0.6159], ["O", 0.2895, 0.6591, 0.2341], ["Mg", 0.4242, 0.4728, 0.6334], ["Mg", 0.2976, 0.9985, 0.0306], ["O", 0.4565, 0.5746, 0.7725], ["O", 0.3006, 0.3848, 0.8897], ["O", 0.1999, 0.3805, 0.1445], ["O", 0.7259, 0.178, 0.8646], ["O", 0.9559, 0.7935, 0.9901], ["O", 0.8303, 0.3398, 0.014], ["O", 0.4398, 0.3364, 0.5356], ["Mg", 0.4975, 0.2374, 0.6748], ["Mg", 0.6832, 0.4237, 0.6381], ["O", 0.8038, 0.6661, 0.1162], ["Mg", 0.7708, 0.7742, 0.9761], ["Ga", 0.9115, 0.8263, 0.3403], ["O", 0.987, 0.0505, 0.0246], ["Ga", 0.9695, 0.6568, 0.1103], ["O", 0.627, 0.479, 0.9788], ["O", 0.0407, 0.286, 0.9407], ["O", 0.6496, 0.5867, 0.58], ["Mg", 0.5099, 0.922, 0.11], ["O", 0.2097, 0.7567, 0.6033], ["O", 0.7268, 0.0245, 0.4056], ["Mg", 0.0587, 0.6994, 0.8795], ["O", 0.2379, 0.9071, 0.3853], ["Mg", 0.2696, 0.0447, 0.2721], ["Mg", 0.0299, 0.7647, 0.6052], ["O", 0.0603, 0.3138, 0.6826], ["O", 0.0281, 0.5566, 0.8031], ["Mg", 0.2402, 0.5419, 0.1208], ["O", 0.2476, 0.4829, 0.6606], ["O", 0.0155, 0.7333, 0.2628]]}, "run_times": ["r²SCAN and HSE06 on the channel's crystal in our DFT code (8 atoms): 26 s on 16 vCPUs (Intel Xeon).", "melt, quench and vibrations of the glass with PET-MAD, 6 runs (126 atoms): 2,726 to 3,379 s each on 4 vCPUs (AMD EPYC).", "r²SCAN relaxation of the glass in our DFT code, 6 runs (126 atoms): 96 to 227 s each on 16 vCPUs (AMD EPYC).", "levels of the glass in our DFT code, once with HSE06 and twice with dielectric-dependent PBE0, 6 runs (126 atoms): 321 to 551 s each on 16 vCPUs (AMD EPYC).", "melt and quench of the insulator on the channel with PET-MAD, 10 runs (251 atoms): 647 to 2,565 s each on 16 vCPUs (AMD EPYC, Intel Xeon).", "r²SCAN relaxation of the stack in our DFT code, 10 runs (251 atoms): 92 to 632 s each on 16 vCPUs (AMD EPYC, Intel Xeon)."]}